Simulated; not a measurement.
{"formula": "Ta2O5", "space_group": "Pmma", "property": "vacancy", "of": {"defect": "Ta vacancy", "charge": 0}, "method": {"name": "r²SCAN supercell, relaxed in a fixed cell", "program": "dft", "known_error": "In 25 pure metals the vacancy's energy was 0.3 eV from the measured one on average and up to 1.1 eV off, and five vacancies other than O's in compounds with a gap were 0.2 to 1.1 eV too low; no alloy or metallic compound was checked, and of magnetic compounds only two oxides, whose O vacancies were 0.3 and 0.9 eV too high."}, "notes": ["Only the neutral defect was calculated, though in a crystal with a gap a charged one may cost less.", "An element's sites are numbered in the order in which the structure lists them.", "The values leave out spin–orbit coupling.", "The remaining notes are on the crystal's structure and ground state.", "The gap in r²SCAN is typically 20 to 30% too narrow, by our tests."], "caution": "The crystal's structure or ground state is in some doubt; see the notes after the results.", "values": {"formation_energy_with_its_atom_put_in_its_element_eV": null, "element_as": null, "change_of_net_moment_muB": null}, "structure": {"cell": {"a": 7.337, "b": 3.841, "c": 6.178}, "sites": [["Ta", "2a", 0, 0, 0], ["Ta", "2e", 0.25, 0, 0.4677], ["O", "2b", 0, 0.5, 0], ["O", "2e", 0.25, 0, 0.1238], ["O", "2f", 0.25, 0.5, 0.4335], ["O", "4i", 0.0644, 0, 0.6871]], "relaxed_in": "r²SCAN", "starting_structure": "a calculated one from the Materials Project"}, "ground_state": {"method": "r²SCAN", "program": "dft", "energy_above_hull_meV_per_atom": 43, "magnetic_order": "none"}, "notes_on_the_results": {"notes": ["Its energy isn't settled. Of the 43 atoms over 5.0 Å away, it moves 4 by more than the 0.5 Å that is allowed. The largest such move is O's 0.79 Å, so the supercell may be too small for it, or the crystal unstable. The crystal itself has a lower form, into which the defect lets it relax. With the atom put back, the supercell of 84 atoms relaxes to 16 meV per atom under the crystal, or 1.38 eV in all. There O has moved furthest, by 0.25 Å, and to within 0.1 Å the space group is Aea2. In a supercell of 84 atoms that repeats every 10.3 Å, the calculation gave 13.68 eV for the vacancy on Ta2, against bcc Ta (space group Im-3m). The vacancy is set against the supercell relaxed without it, which lies 1.38 eV under the undistorted crystal. The cell's net moment changed by 3.00 μB. A lone vacancy's energy in this crystal may be very different, so nothing here counts as a value. A learned potential (PET-OMat) finds the crystal itself ready to distort, as DFT does, so DFT started from the undistorted crystal. There was no general search for other minima, and one may be lower. Ten further starting structures for DFT, on one of the sites, had a new bond or two between the vacancy's anions, or one anion moved into the empty site. One of the first kind gave the lowest form, though those anions moved apart again. Its lead over the other forms may include the crystal's own gain. Such a starting structure might lower another site too.", "The remaining notes are on the crystal's structure and ground state.", "The crystal lies 43 meV per atom above another structure of this formula, one built by analogy with a form of Nb₂O₅, in space group C2/c.", "Another structure of this formula, one from the Materials Project in space group C2/m, lies 29 meV per atom below the crystal."]}, "run_times": {"this_property": ["The learned potential PET-OMat, relaxations of a supercell with a vacancy (83 atoms, 2 defect positions): 1.7 min on 16 vCPUs (AMD EPYC).", "r²SCAN relaxation in a fixed cell, 25 runs (9 k-points): from 34 s (83 atoms, 10 steps) to 4.8 min (83 atoms, spin-polarised, 25 steps) on 16 vCPUs, summing to 56 min.", "r²SCAN single point, 28 runs: from 32 s (83 atoms, 9 k-points, spin-polarised) to 1.7 min (83 atoms, 18 k-points, spin-polarised) on 16 vCPUs (AMD EPYC), summing to 23 min.", "r²SCAN single point, 2 runs (14 atoms): 9 s (54 k-points) and 25 s (108 k-points) on 4 vCPUs (AMD EPYC).", "Together these used 21 vCPU-hours.", "Its runs, timed or not, include those on the perfect crystal, but not any shared ones behind its element's energy."]}}